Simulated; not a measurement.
{"formula": "SrPtGe", "space_group": "P-6m2", "property": "Bader charges", "method": {"name": "r²SCAN, with Bader's analysis of the density", "program": "our DFT code", "known_error": "In our tests on over 100 crystals, our DFT code's and VASP's mean charges of an element differed by 0.01 e in the median, and by about 0.3 e at most, in perchlorates, where our DFT code's match a calculation with all the electrons."}, "notes": ["A Bader charge is not an oxidation state: in a salt it's usually smaller, and in an alloy it also counts how the atoms share the space.", "Our own script averages the atoms' charges, and gives any maximum of the density on a bond between two like atoms of a non-metal or metalloid to those atoms.", "Electrons between the atoms, as in an electride, count as an atom's unless the density has a maximum there.", "The values leave out spin–orbit coupling."], "values": {"mean_charges_e": {"Sr": 1.44, "Pt": -1.29, "Ge": -0.15}, "mean_basin_volumes_Å3": {"Sr": 19.1, "Pt": 30.3, "Ge": 23.0}}, "structure": {"cell": {"a": 4.263, "c": 4.598}, "sites": [["Sr", "1a", 0, 0, 0], ["Pt", "1d", "1/3", "2/3", 0.5], ["Ge", "1f", "2/3", "1/3", 0.5]], "relaxed_in": "r²SCAN", "starting_structure": "a calculated one from the Alexandria database"}, "ground_state": {"method": "r²SCAN", "program": "our DFT code", "energy_above_hull_meV_per_atom": 85, "magnetic_order": "none"}, "notes_on_the_results": {"notes": ["The remaining notes are on the crystal's structure and ground state.", "The crystal lies 85 meV per atom above another structure of this formula, one from the Materials Project in space group P2_13."]}, "run_times": {"this_property": ["Our DFT code, r²SCAN single point with Bader charges (3 atoms, 3,840 k-points): 39 s on 4 vCPUs (Intel Xeon)."]}}